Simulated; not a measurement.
{"formula": "SrSnSeS", "space_group": "Pmm2", "property": "refractive index and optical absorption", "method": {"name": "r²SCAN+rVV10 by independent particles, moved to HSE06's gap, without excitons, local fields, phonons or spin–orbit coupling", "program": "dft", "known_error": "In our tests on 54 crystals with direct gaps over 1.2 eV, it missed the refractive index measured below the gap by 3% on average, while Abbe numbers were about a quarter too high, and absorption near the edge was often only half the measured."}, "notes": ["Coordinates of k are in the reciprocal axes of the conventional cell.", "The remaining notes are on the crystal's structure and ground state.", "With spin–orbit coupling a gap in r²SCAN+rVV10 is usually too narrow, so it needn't be nearer the real one than the gap without."], "caution": "Some of these results are doubtful; see the notes after them.", "values": {"refractive_index_at_long_wavelengths": 3.38, "electronic_permittivity": 11.5, "refractive_index_at_589_nm": 3.62, "refractive_index_at_589_nm_by_polarisation": {"along a": 3.31, "along b": 4.47, "along c": 3.07}, "birefringence_at_long_wavelengths": 0.872, "birefringence_at_589_nm": 1.397, "abbe_number": null, "onset_of_direct_absorption_at_1_per_μm_eV": 0.63, "onset_above_band_gap_eV": 0.04, "onset_of_direct_absorption_at_10_per_μm_eV": 1.5, "direct_absorption_at_589_nm_per_μm": 33, "efficiency_of_an_ideal_solar_cell_0.5_μm_thick_by_direct_absorption_percent": 17.5}, "structure": {"cell": {"a": 4.229, "b": 5.996, "c": 4.424}, "sites": [["Sr", "1a", 0, 0, 0], ["Sn", "1d", 0.5, 0.5, 0.464], ["Se", "1c", 0.5, 0, 0.4959], ["S", "1b", 0, 0.5, 0.0785]], "relaxed_in": "r²SCAN+rVV10", "starting_structure": "a calculated one from the Alexandria database"}, "ground_state": {"method": "r²SCAN+rVV10", "program": "dft", "energy_above_hull_meV_per_atom": 61, "magnetic_order": "none"}, "notes_on_the_results": {"notes": ["Every transition is moved up by 0.15 eV, which makes the least direct gap 0.59 eV, as in HSE06. That is also its band gap, to within 0.02 eV.", "The transition across r²SCAN+rVV10's least direct gap, at a point near k = (0.05, 0.5, 0.5), is allowed: its Kane energy 2|p|²/m is 1.84 eV, as a mean over polarisations (2.8 along a, 0.00 along b and 2.7 along c).", "Some polarisation reaches 1 per μm at 0.61 eV, and at 1.04 eV all of them do, a spread of 0.43 eV. By axis, it is first reached at 0.62 eV along a, 1.04 eV along b and 0.61 eV along c.", "Up to 8 eV, the mean ε₂, smoothed, has peaks of 12 at 2.2 eV and 7.4 at 3.8 eV.", "Light of 589 nm lies above the direct gap, so the index there is the real part of a complex one, which we haven't tested and which can change fast with the wavelength. The mean index doesn't rise from 656 nm to 486, where it is 3.90 and 2.82, so it has no Abbe number.", "The mean indices, the absorption, its onsets and the efficiency are from n and k averaged over the three principal polarisations, whose permittivities are the eigenvalues of the complex tensor. The electronic permittivity is the mean of those eigenvalues in the static limit, and so needn't be the mean index squared. At 589 nm the three polarisations have indices of 3.07, 3.31 and 4.47, and coefficients 4πk/λ of 16, 19 and 63 per μm. Where the polarisations differ much, a real film or powder can be far from their mean, depending on its grains' size and orientation.", "Sunlight (AM1.5G) offers 62.9 mA/cm² above the band gap of 0.59 eV, of which a film 500 nm thick on a mirror, with no reflection at its front, absorbs 59.8. With only the radiative loss of a perfect absorber with that gap, a film's efficiency would be 17.5%.", "Spin–orbit coupling, which is left out, narrows the least direct gap by 0.12 eV, and may move the onsets by as much.", "The onsets share the error of HSE06's gap. In our tests on 27 semiconductors to which it gave under 1 eV, HSE06 missed the measured gap by 0.2 eV on average.", "The remaining notes are on the crystal's structure and ground state.", "In r²SCAN+rVV10, a gap as narrow as this crystal's is often half the real one, or less."]}, "run_times": {"this_property": ["HSE06 single point with band energies (4 atoms, 180 k-points, bands at 6 k-points): 26 s on 16 vCPUs (AMD EPYC).", "r²SCAN+rVV10 single point with independent-particle optics, 2 runs (4 atoms, 280 k-points): 18 s (1 k-point for the optics, 11 empty bands) and 8.8 min (26 empty bands) on 4 vCPUs (AMD EPYC).", "Together these used 44 vCPU-minutes."]}}